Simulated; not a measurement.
{"subject": "Segregation of Sb in place of Si to the coincidence interface of tetragonal MoSi2(110) with Ti(0001)", "series": ["Guests in place of Si at the coincidence interface of tetragonal MoSi2(110) with Ti(0001), in which the guest changes", "Sb in place of Si at the interfaces of MoSi2 (C11b), in which the other material or the faces that meet changes"], "method": "Plane-wave PAW r²SCAN, at a cutoff of 450 eV, with no spin–orbit coupling, zero-point energy or entropy. The periodic cell has 108 sites and one guest for every 0.71 nm² of the interface, 9.0 Å from its images. Its size is fixed, and its second interface, whose atoms are held, is 13.5 Å away across the MoSi2. The learned potential PET-MAD proposed forms at the interface from 62 starts. r²SCAN relaxed 8 of those forms, mostly the likeliest to be lowest. The perfect crystal, in a cell of 81 sites, was searched likewise. Throughout, the perfect crystal included, the guest replaces one Si atom. It may prefer another sort of site, which isn't compared here. A guest beside a vacancy wasn't tried, and a large one may lie lower there. Nor was it tried on the sites of the Ti or inside that, where it may lie lower. Relaxations ran to 0.015 eV/Å, looser than the program's default, on 6 k-points with a Gaussian smearing of 0.25 eV. Each energy is a single point on 35 k-points, at a smearing of 0.15 eV, with a search for lower electronic states, extrapolated to no smearing. In those the program solves a few k-points and interpolates to the rest, which isn't its default, and the search's trials take a coarser mesh. The other cells' meshes are about as dense. The other methods are such single points on r²SCAN's lowest structures, scaled to their own volume of MoSi2: PBEsol (330 eV, lengths × 0.9978) and RPBE (330 eV, lengths × 1.0101). Neighbours are an element's atoms up to 1.25 times as far as its nearest. A Bader charge is left out where the program warned that the basins are ill-defined. A segregation energy is a form's energy less that of the guest's lowest form in the perfect crystal, so a negative one means that the interface binds it. The perfect crystal's lowest form was also relaxed in r²SCAN in a cell of 432 sites. That changes its lowest energy by -0.06 eV in r²SCAN, -0.06 eV in PBEsol and -0.06 eV in RPBE, and the segregation energies count from there. Whether the guest would dissolve or precipitate isn't tested.", "known_errors": "In our tests on 6 cases at interfaces, twice the area moved the lowest segregation energy by 0.04 eV on average (8% of the mean size, and at most 0.11 eV), and the change in the work of separation by 0.07 eV on average (8% of the mean size, and at most 0.18 eV). Harder searches on other potentials found a form over 0.05 eV lower, in the bulk or at the interface, in none of 20 random cases, and on the faces in 4 of 20. None of those tests had a compound wire or SiO2. In MoSi2 and WSi2 a defect's energy can converge slowly with the cell's size. So a weak binding's sign may differ at a lower coverage. ", "lab_check": "Too few measurements could be compared to pass or fail our segregation energies at interfaces. Against the only one, a loosely measured enthalpy at Al's interface with Al₂O₃, r²SCAN bound the guest too weakly, by 57% of the measured size.", "clean_interface": {"method": "r²SCAN", "surface_cells_of_wire_and_partner": [4, 9], "angle_between_their_shortest_lattice_vectors_deg": 0.1, "wire_strain_percent": 0, "partner_principal_strains_percent": [2.8, 2.5], "wire_thickness_A": 13.5, "partner_thickness_A": 9.2, "wire_atoms_in_a_full_layer": 12, "wire_atoms_added_at_the_interface": 0, "wires_outer_layers": [{"atoms": 12, "spacing_from_the_partners_first_layer_A": 2.31}], "pairs_across_the_interface": {"Mo-Ti": {"shortest_A": 2.55, "within_3.77_A": {"pairs_per_nm2": 26.8, "mean_A": 3.3}}, "Si-Ti": {"shortest_A": 2.43, "within_3.25_A": {"pairs_per_nm2": 24.0, "mean_A": 2.73}}}, "work_of_separation_J_m2": 3.98, "work_of_parting_one_layer_within_the_wire_J_m2": 3.75, "found_by": "learned potentials' searches over translations and the number of the wire's formula units, with the lowest forms relaxed in r²SCAN. The orientation and termination were chosen, and the interface was kept sharp."}, "doubts": ["Some of these results are doubtful; see the notes after them."], "in_the_perfect_crystal": [{"form": "in place of Si", "r²SCAN": {"site_without_the_guest": {"neighbours": "9 Si at a mean 2.88 Å and 5 Mo at a mean 2.60 Å", "Voronoi_volume_A3": 13.4}, "guest_to_neighbours_A": {"Mo": [2.65, 2.67, 2.67, 2.67, 2.67], "Si": [2.69, 2.72, 2.72, 2.72, 2.72, 3.22, 3.22, 3.22, 3.22]}, "guest_Voronoi_volume_A3": 14.5, "largest_move_of_the_host_A": 0.11, "guest_Bader_charge_e": -0.04}}], "at_the_interface": [{"form": "in place of Si, 1.1 Å from the plane (the roomiest site)", "such_places_per_nm2": 1.41, "r²SCAN": {"site_without_the_guest": {"neighbours": "4 Mo at a mean 2.63 Å, 4 Si at a mean 2.67 Å and 3 Ti at a mean 2.87 Å", "Voronoi_volume_A3": 14.2}, "guest_to_neighbours_A": {"Mo": [2.66, 2.66, 2.73, 2.88], "Si": [2.73, 2.78, 2.78, 2.86, 3.38, 3.38], "Ti": [2.74, 2.74, 3.21]}, "guest_Voronoi_volume_A3": 15.8, "largest_move_of_the_host_A": 0.2, "segregation_energy_eV": -0.94}}, {"form": "in place of Si, 1.0 Å from the plane", "such_places_per_nm2": 2.82, "r²SCAN": {"site_without_the_guest": {"neighbours": "4 Mo at a mean 2.64 Å, 4 Si at a mean 2.65 Å and 3 Ti at a mean 2.86 Å", "Voronoi_volume_A3": 14.2}, "guest_to_neighbours_A": {"Mo": [2.66, 2.67, 2.74, 2.86], "Si": [2.73, 2.74, 2.77, 2.9, 3.36], "Ti": [2.73, 2.74, 3.21]}, "guest_Voronoi_volume_A3": 15.7, "largest_move_of_the_host_A": 0.19, "segregation_energy_eV": -0.91}}, {"form": "in place of Si, 1.1 Å from the plane", "such_places_per_nm2": 1.41, "r²SCAN": {"site_without_the_guest": {"neighbours": "4 Mo at a mean 2.64 Å, 4 Si at a mean 2.67 Å and 3 Ti at a mean 2.84 Å", "Voronoi_volume_A3": 14.2}, "guest_to_neighbours_A": {"Mo": [2.66, 2.66, 2.73, 2.84], "Ti": [2.73, 2.73, 3.21], "Si": [2.73, 2.77, 2.77, 2.84, 3.36, 3.36]}, "guest_Voronoi_volume_A3": 15.6, "largest_move_of_the_host_A": 0.18, "segregation_energy_eV": -0.88}}, {"form": "in place of Si, 1.0 Å from the plane", "such_places_per_nm2": 2.82, "r²SCAN": {"site_without_the_guest": {"neighbours": "4 Si at a mean 2.65 Å, 4 Mo at a mean 2.64 Å and 3 Ti at a mean 2.84 Å", "Voronoi_volume_A3": 14.1}, "guest_to_neighbours_A": {"Mo": [2.66, 2.66, 2.74, 2.85], "Ti": [2.72, 2.73, 3.21], "Si": [2.72, 2.73, 2.77, 2.87, 3.35, 3.4]}, "guest_Voronoi_volume_A3": 15.6, "largest_move_of_the_host_A": 0.18, "segregation_energy_eV": -0.86}}, {"form": "in place of Si, 3.3 Å from the plane", "such_places_per_nm2": 1.41, "r²SCAN": {"site_without_the_guest": {"neighbours": "5 Mo at a mean 2.61 Å and 5 Si at a mean 2.63 Å", "Voronoi_volume_A3": 13.6}, "guest_to_neighbours_A": {"Mo": [2.63, 2.65, 2.67, 2.67, 2.77], "Si": [2.69, 2.7, 2.7, 2.82, 2.85, 3.3, 3.3, 3.31, 3.31]}, "guest_Voronoi_volume_A3": 15.0, "largest_move_of_the_host_A": 0.24, "guest_Bader_charge_e": -0.07, "segregation_energy_eV": -0.47}}, {"form": "in place of Si, 3.3 Å from the plane", "such_places_per_nm2": 1.41, "r²SCAN": {"site_without_the_guest": {"neighbours": "5 Mo at a mean 2.61 Å and 5 Si at a mean 2.64 Å", "Voronoi_volume_A3": 13.6}, "guest_to_neighbours_A": {"Mo": [2.63, 2.65, 2.67, 2.67, 2.77], "Si": [2.69, 2.7, 2.7, 2.81, 2.84, 3.3, 3.3, 3.3, 3.3]}, "guest_Voronoi_volume_A3": 14.9, "largest_move_of_the_host_A": 0.22, "guest_Bader_charge_e": -0.07, "segregation_energy_eV": -0.46}}, {"form": "in place of Si, 1.4 Å from the plane (the tightest site)", "such_places_per_nm2": 1.41, "r²SCAN": {"site_without_the_guest": {"neighbours": "4 Mo at a mean 2.57 Å, 6 Si at a mean 2.69 Å and 1 Ti at a mean 2.43 Å", "Voronoi_volume_A3": 12.7}, "guest_to_neighbours_A": {"Ti": [2.57], "Mo": [2.64, 2.66, 2.67, 2.67], "Si": [2.69, 2.69, 2.69, 2.7, 3.18, 3.18]}, "guest_Voronoi_volume_A3": 15.1, "largest_move_of_the_host_A": 0.39, "segregation_energy_eV": -0.05}}], "lowest_form": {"segregation_energy_eV": {"r²SCAN": -0.94, "PBEsol": -0.95, "RPBE": -0.85}, "agreement": "The methods agree on the sign. In r²SCAN, PBEsol and RPBE the interface binds the guest. They span 0.10 eV, or 11% of the largest."}, "cohesion": {"method": "The cell is parted between its two materials by 13 Å of vacuum, with a dipole correction, and relaxed. The change in the work of separation is the guest's energy on the faces less that in its lowest form at the interface (Rice and Wang's measure), so a positive one strengthens it and a negative one embrittles it. This is ideal brittle parting, with no plasticity, and it matters only as far as the guest gathers there. r²SCAN relaxed 2 of the potential's forms on the faces. The two materials stay joined at the cell's second interface.", "lab_check": "This sort missed its lab check, of the sign of a guest's effect on adhesion. With the guest in the lowest form that counted on either face, r²SCAN (in some cases r²SCAN+rVV10) had the right sign in 12 of 13 cases where it lowers a measured adhesion, and in 6 of 11 where it raises one (3 of 11 before we found values on oxides' faces unsound, and stopped counting them). With the guest kept on the wire's face those were 9 of 13 and 9 of 11. Most of the measurements are loose, and a bare face can be far more reactive than a real one.", "doubts": ["Some of these results are doubtful; see the notes after them."], "with_the_guest_on_the_face_of_the_wire": {"form": "in place of Si, 1.3 Å beyond the outermost plane of the face of MoSi2", "r²SCAN": {"site_without_the_guest": {"neighbours": "4 Si at a mean 2.61 Å and 4 Mo at a mean 2.61 Å"}, "guest_off_that_site_A": 1.34, "guest_to_neighbours_A": {"Si": [2.83, 3.02, 3.02], "Mo": [2.96, 2.96, 3.02]}, "largest_move_of_the_host_A": 0.08, "guest_Bader_charge_e": -0.18, "change_in_work_function_eV": 0.32, "segregation_energy_eV": -2.46}, "change_in_work_of_separation_eV_per_guest": {"r²SCAN": -1.52, "PBEsol": -1.26, "RPBE": -1.56}, "at_this_coverage": {"r²SCAN": {"J_m2": -0.34, "percent_of_the_clean_work": -8.6}}, "agreement": "The methods agree on the sign. In r²SCAN, PBEsol and RPBE it lowers the work of this parting, which isn't the easiest. They span 0.30 eV, or 19% of the largest."}, "with_the_guest_on_the_face_of_the_other_material": {"form": "2.0 Å beyond the outermost plane of the face of Ti, with one Si site left empty on the other face", "r²SCAN": {"site_without_the_guest": {"neighbours": "4 Si at a mean 2.61 Å and 4 Mo at a mean 2.61 Å"}, "guest_to_neighbours_A": {"Ti": [2.67, 2.78, 3.08, 3.12]}, "largest_move_of_the_host_A": 0.36, "change_in_work_function_eV": 0.53, "segregation_energy_eV": -2.87}, "change_in_work_of_separation_eV_per_guest": {"r²SCAN": -1.93, "PBEsol": -1.43, "RPBE": -1.93}, "at_this_coverage": {"r²SCAN": {"J_m2": -0.44, "percent_of_the_clean_work": -11.0}}, "agreement": "The methods agree on the sign. In r²SCAN, PBEsol and RPBE it lowers the work of separation of the interface. They span 0.50 eV, or 26% of the largest."}, "notes_on_the_results": {"doubts": ["In r²SCAN, PBEsol and RPBE, on the faces, the cell without the guest is magnetic, and the guest can change its moments.", "The clean MoSi2 parts more easily within itself, so this isn't where the joint would break, and its own atoms may also gain by staying on the other face."]}}, "structure": {"about": "The lowest form at the interface, relaxed in r²SCAN, in Å, from the guest outwards. The interface is normal to z.", "cell": [[9.035, 0.0, 0.0], [4.496, 7.837, 0.0], [-0.394, -0.228, 22.774]], "atoms": "Sb 0.00 0.00 0.00; Mo -0.04 2.64 -0.33; Mo 2.27 -1.35 -0.33; Si 2.31 1.33 -0.59; Mo -2.36 -1.37 -0.23; Ti 0.72 -1.45 2.21; Ti -0.90 1.34 2.21; Si -2.37 1.44 -0.07; Si 0.07 -2.78 -0.07; Si -1.20 -0.69 -2.50; Mo 1.09 0.63 -2.59; Ti 2.26 1.31 1.87; Si 1.11 -1.97 -2.51; Si -1.16 1.94 -2.51; Ti -2.25 -1.30 2.33; Si 1.09 3.26 -2.51; Si 3.37 -0.67 -2.51; Mo -3.41 0.63 -2.52; Mo -1.15 -3.28 -2.52; Ti 0.77 0.45 4.27; Si 2.24 3.85 -0.11; Si 4.46 0.03 -0.11; Ti -0.78 -3.89 2.15; Ti -3.76 1.26 2.15; Si -3.41 -1.97 -2.45; Si 3.39 1.96 -2.62; Si -0.02 -0.01 -4.81; Ti -2.34 0.39 4.44; Ti -0.83 -2.23 4.44; Mo 4.47 2.59 -0.36; Si -4.61 -2.67 -0.13; Ti 2.28 -2.28 4.32; Ti -0.85 3.12 4.32; Si 2.21 1.28 -4.82; Si -0.04 -2.63 -4.78; Si -2.30 1.28 -4.78; Mo 2.23 -1.32 -4.80; Mo -0.04 2.60 -4.80; Mo -2.28 -1.32 -4.79; Ti 3.67 0.43 4.30; Ti 2.20 2.97 4.30; Ti -3.77 -3.87 2.08; Ti -5.24 -1.35 2.08; Ti -3.80 -2.20 4.40; Si 2.23 3.92 -4.78; Si 4.51 -0.02 -4.78; Ti 0.74 -1.33 6.56; Ti -0.79 1.31 6.56; Si 5.58 3.23 -2.60; Mo -5.65 -3.27 -2.58; Ti 2.25 1.30 6.57; Mo 4.48 2.60 -4.81; Si -4.54 -2.63 -4.80; Si -1.16 -0.67 -7.04; Mo 1.10 0.64 -7.07; Ti -2.34 -1.35 6.73; Si 1.11 -1.96 -7.07; Si -1.15 1.94 -7.07; Ti 5.31 3.07 4.31; Si 6.72 3.89 -0.57; Si 3.34 -0.67 -7.07; Si 1.08 3.24 -7.07; Mo -1.15 -3.28 -7.05; Mo -3.42 0.64 -7.05; Ti -6.76 -3.91 1.87; Si 3.35 1.94 -7.06; Si -3.39 -1.96 -7.04; Ti 3.77 3.84 6.67; Ti 5.21 1.36 6.67; Ti -3.77 -3.90 6.66; Ti -5.26 -1.33 6.66; Ti 0.71 0.41 8.60; Si 6.75 3.91 -4.80; Ti -0.74 -2.16 8.89; Ti -2.24 0.43 8.89; Ti 2.17 -2.18 8.84; Ti -0.81 2.97 8.84; Si -0.02 -0.01 -9.40; Si 5.59 3.24 -7.05; Mo -5.66 -3.28 -7.04; Mo -2.26 -1.31 -9.27; Ti 3.67 0.43 8.90; Ti 2.20 2.98 8.90; Mo 2.23 -1.32 -9.33; Mo -0.03 2.59 -9.33; Si -0.02 -2.62 -9.33; Si -2.29 1.29 -9.33; Si 2.21 1.28 -9.40; Ti -3.82 -2.21 9.05; Ti -6.86 -3.97 6.65; Si 4.48 -0.01 -9.33; Si 2.22 3.90 -9.33; Mo 4.46 2.58 -9.28; Si -4.57 -2.64 -9.25; Ti 5.22 3.02 9.06; Mo 0.70 0.41 11.15; Si -1.61 -0.93 11.09; Si 0.74 -2.28 11.07; Si -1.61 1.77 11.07; Si 3.00 -0.95 11.07; Si 0.67 3.08 11.07; Si 3.02 1.75 11.09; Mo -1.55 -3.51 11.26; Mo -3.81 0.40 11.26; Si -3.43 -1.98 -11.28; Si 6.77 3.92 -9.25; Si 5.63 3.26 -11.28; Mo -6.06 -3.51 11.28"}, "notes_on_the_results": {"doubts": ["Some forms at the interface were set aside, since their host stayed below the clean cell's energy without the guest. So that cell isn't its own lowest form.", "A form at the interface that relaxed about 0.8 eV lower isn't counted, since in it the host took a lower form of its own, whose gain isn't in that figure."]}, "run_times": ["relaxations with the learned potential PET-MAD, which propose the guest's sites, 3 runs (81 to 108 atoms): 55 to 164 s each on 16 vCPUs (AMD EPYC).", "r²SCAN relaxation, 14 runs (81 to 108 atoms): 65 to 774 s each on 8 vCPUs (AMD EPYC, Intel Xeon).", "r²SCAN single point, with a search for lower electronic states, in the DFT code, 12 runs (81 to 108 atoms): 207 to 2,984 s each on 8 vCPUs (AMD EPYC, Intel Xeon).", "PBEsol stresses of the perfect crystal, for its lattice, in the DFT code (3 atoms): 20 s on 16 vCPUs (AMD EPYC).", "PBEsol single point, with a search for lower electronic states, in the DFT code, 6 runs (81 to 108 atoms): 78 to 403 s each on 8 vCPUs (AMD EPYC, AMD EPYC 9755).", "RPBE stresses of the perfect crystal, for its lattice, in the DFT code (3 atoms): 19 s on 16 vCPUs (AMD EPYC).", "RPBE single point, with a search for lower electronic states, in the DFT code, 6 runs (81 to 108 atoms): 99 to 363 s each on 8 vCPUs (AMD EPYC, Intel Xeon).", "r²SCAN relaxation, in which at least one calculation stopped for want of memory, 4 runs: 247 to 726 s each on 8 vCPUs (AMD EPYC, AMD EPYC 9755, Intel Xeon).", "r²SCAN relaxation (108 atoms): 30 s on one H200.", "r²SCAN relaxation, 3 runs (108 atoms): 469 to 2,323 s each on 16 vCPUs (AMD EPYC, Intel Xeon).", "r²SCAN single point, with a search for lower electronic states, in the DFT code (108 atoms): 89 s on one H200.", "r²SCAN single point, with a search for lower electronic states, in the DFT code, 2 runs (108 atoms): 3,986 to 4,680 s each on 16 vCPUs (Intel Xeon).", "PBEsol single point, with a search for lower electronic states, in the DFT code, 4 runs (108 to 432 atoms): 20 to 52 s each on one H100.", "PBEsol single point, with a search for lower electronic states, in the DFT code (108 atoms): 39 s on one H200.", "RPBE single point, with a search for lower electronic states, in the DFT code, 4 runs (108 to 432 atoms): 22 to 52 s each on one H100.", "RPBE single point, with a search for lower electronic states, in the DFT code (108 atoms): 40 s on one H200.", "rev-vdW-DF2 stresses of the perfect crystal, for its lattice, in the DFT code (3 atoms): 36 s on 16 vCPUs (Intel Xeon).", "rev-vdW-DF2 single point, with a search for lower electronic states, in the DFT code, 2 runs (81 atoms): 112 to 117 s each on 8 vCPUs (AMD EPYC).", "r²SCAN relaxation (432 atoms): 17 s on one H100.", "r²SCAN single point, with a search for lower electronic states, in the DFT code, 2 runs (432 atoms): 45 to 69 s each on one H100.", "rev-vdW-DF2 single point, with a search for lower electronic states, in the DFT code, 2 runs (432 atoms): 22 to 34 s each on one H100."]}